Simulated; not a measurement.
{"formula": "CaPd4Ga2Al", "space_group": "R-3m", "property": "plasma frequency and Fermi velocity", "method": {"name": "r²SCAN", "program": "The DFT code and BoltzTraP2 26.3.1", "known_error": "In our tests on 28 metals, its plasma frequencies missed the measured ones by 13% in the median and were mostly too high, most of all in the magnets Fe and FeSn, at 1.7 and 2.6 times the measured."}, "notes": ["BoltzTraP2 interpolated the bands from 438 irreducible k-points. The sums over the Fermi surface are at 300 K, without spin–orbit coupling. The plasma frequency is Drude's, unscreened. All electrons are taken to have one mean free path λ, which isn't calculated. Correlations that make electrons heavier are left out."], "structure": {"cell": {"a": 4.314, "c": 25.177}, "sites": [["Ca", "3a", 0, 0, 0], ["Pd", "6c", 0, 0, 0.1339], ["Pd", "6c", 0, 0, 0.4041], ["Ga", "6c", 0, 0, 0.2438], ["Al", "3b", 0, 0, 0.5]], "relaxed_in": "r²SCAN", "starting_structure": "a calculated one from the Alexandria database"}, "values": {"plasma_frequency_eV": 5.97, "rms_fermi_velocity_1e5_m_per_s": 7.76, "resistivity_times_mean_free_path_1e-16_ohm_m2": 11.4, "lowest_plasma_frequency_eV": 4.98, "highest_plasma_frequency_eV": 6.41, "resistivity_times_mean_free_path_along_best_axis_1e-16_ohm_m2": 10.2, "resistivity_times_mean_free_path_along_worst_axis_1e-16_ohm_m2": 15.3}, "ground_state": {"method": "r²SCAN", "program": "dft", "energy_above_hull_meV_per_atom": 102, "magnetic_order": "none"}, "notes_on_the_results": {"notes": ["The plasma frequency is 6.41 eV in the ab plane and 4.98 along c, with a root mean square of 5.97. On their own k-mesh, these sums have 0.38 states per eV and atom at the Fermi level.", "The resistivity times λ is 10.2 × 10⁻¹⁶ Ω m² in the ab plane and 15.3 along c, with a harmonic mean of 11.4."]}, "run_times": {"this_property": ["r²SCAN single point with band energies (8 atoms, 392 k-points, bands at 66 k-points): 16 s on 4 vCPUs (Intel Xeon).", "r²SCAN single point with band energies, 4 runs (8 atoms, 392 k-points): from 8 s (bands at 169 k-points) to 15 s (bands at 320 k-points) on 16 vCPUs (AMD EPYC), summing to 49 s.", "BoltzTraP2, band interpolation and Boltzmann transport, 3 runs (8 atoms, 5 bands): from 12 s (66 irreducible k-points) to 16 s (169 irreducible k-points) on 4 vCPUs (Intel Xeon), summing to 41 s.", "Together these used 17 vCPU-minutes."]}}